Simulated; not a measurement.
{"formula": "CsNa2LiCl4", "space_group": "Cmcm", "property": "Bader charges", "method": {"name": "r²SCAN+rVV10, with Bader's analysis of the density", "program": "our DFT code", "known_error": "In our tests on over 100 crystals, our DFT code's and VASP's mean charges of an element differed by 0.01 e in the median, and by about 0.3 e at most, in perchlorates, where our DFT code's match a calculation with all the electrons."}, "notes": ["A Bader charge is not an oxidation state: in a salt it's usually smaller, and in an alloy it also counts how the atoms share the space.", "Our own script averages the atoms' charges, and gives any maximum of the density on a bond between two like atoms of a non-metal or metalloid to those atoms.", "The remaining notes are on the crystal's structure and ground state.", "The gap of a halide in r²SCAN+rVV10 is typically 25 to 35% too narrow, by our tests."], "values": {"mean_charges_e": {"Cs": 0.85, "Na": 0.89, "Li": 0.89, "Cl": -0.88}, "mean_basin_volumes_Å3": {"Cs": 36.0, "Na": 9.5, "Li": 3.4, "Cl": 35.8}}, "structure": {"cell": {"a": 4.096, "b": 14.263, "c": 13.817}, "sites": [["Cs", "4c", 0, 0.1069, 0.25], ["Na", "8f", 0, 0.3701, 0.0471], ["Li", "4c", 0, 0.8346, 0.25], ["Cl", "4a", 0, 0, 0], ["Cl", "4c", 0, 0.4164, 0.25], ["Cl", "8f", 0, 0.254, 0.6115]], "relaxed_in": "r²SCAN+rVV10", "starting_structure": "a calculated one from the Alexandria database"}, "ground_state": {"method": "r²SCAN+rVV10", "program": "our DFT code", "energy_above_hull_meV_per_atom": 20, "magnetic_order": "none"}, "run_times": {"this_property": ["Our DFT code, r²SCAN+rVV10 single point with Bader charges (16 atoms, 96 k-points): 13 s on 16 vCPUs (Intel Xeon)."]}}